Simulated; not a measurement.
{"formula": "RbSrI2Cl", "space_group": "P4/mmm", "property": "relaxed structure and formation energy", "method": {"name": "r²SCAN+rVV10", "program": "our DFT code"}, "notes": ["A learned potential took the relaxation's first steps, and DFT finished it. No distortion of lower symmetry was looked for, except any that an order of spins or orbitals brings, so the crystal may be unstable against one.", "The values with spin–orbit coupling rest on a further run, with no atom moved. All the others leave it out. In our tests on six compounds, our DFT code and VASP differed by 0.01 eV per atom on average in the coupling's effect on the formation energy.", "The hull is built from a list of measured and predicted phases of these elements, in the same method. Most of those were relaxed by a learned potential and then loosely by DFT, which in a few left the potential's cell as it was.", "The formation energy is relative to bcc Rb, fcc Sr (ferromagnetic in r²SCAN+rVV10, unlike the real metal; the moments lower that metal by about 8 meV per Sr atom), solid I₂ and Cl₂ molecules.", "Our list of phases has no other structure of this formula, so none was compared.", "The gap of a halide in r²SCAN+rVV10 is typically 25 to 35% too narrow, by our tests.", "With spin–orbit coupling a gap in r²SCAN+rVV10 is usually too narrow, so it needn't be nearer the real one than the gap without."], "values": {"formation_energy_eV_per_atom": -2.053, "energy_above_hull_meV_per_atom": 114, "cohesive_energy_eV_per_atom": 3.45, "band_gap_eV": 4.14, "gap_is_direct": false, "least_direct_gap_eV": 4.41, "density_g_per_cm3": 3.38, "volume_Å3_per_atom": 45.42, "magnetic_order": "none", "formation_energy_with_spin_orbit_eV_per_atom": -2.042, "band_gap_with_spin_orbit_eV": 3.99, "least_direct_gap_with_spin_orbit_eV": 4.1, "dimensions_of_bonding": 3, "is_polar": false, "nearest_neighbours_Å": {"Sr–Cl": 2.77, "Sr–I": 3.2, "Rb–I": 4.23}, "neighbours": {"Rb": "8 I at 4.23 Å [RbI₈ cube]", "Sr": "2 Cl at 2.77 Å (180° apart) and 4 I at 3.20 Å [SrCl₂I₄ octahedron]", "I": "2 Sr at 3.20 Å (180° apart) and 4 Rb at 4.23 Å", "Cl": "2 Sr at 2.77 Å (180° apart)"}, "shortest_distances_of_other_pairs_Å": {"Rb–Cl": 4.53}, "lowest_mixture_of_other_formulas": [{"formula": "SrICl", "space_group": "Pnma", "share_of_atoms": 0.6, "formation_energy_eV_per_atom": -2.472, "structure_is_from": "the Materials Project"}, {"formula": "RbI", "space_group": "Fm-3m", "share_of_atoms": 0.4, "formation_energy_eV_per_atom": -1.71, "structure_is_from": "the Materials Project"}], "energy_above_that_mixture_meV_per_atom": 114}, "structure": {"cell": {"a": 6.407, "c": 5.533}, "sites": [["Rb", "1a", 0, 0, 0], ["Sr", "1d", 0.5, 0.5, 0.5], ["I", "2e", 0, 0.5, 0.5], ["Cl", "1c", 0.5, 0.5, 0]], "relaxed_in": "r²SCAN+rVV10", "before_relaxation": {"source": "a calculated one from the Alexandria database", "space_group": "P4/mmm", "cell": {"a": 6.511, "c": 5.624}, "sites": [["Rb", "1a", 0, 0, 0], ["Sr", "1d", 0.5, 0.5, 0.5], ["I", "2e", 0, 0.5, 0.5], ["Cl", "1c", 0.5, 0.5, 0]]}}, "notes_on_the_results": {"notes": ["Through its 4 I and 2 Cl, Sr shares corners with 6 Sr (Sr–Cl/I–Sr 180°). That count leaves out Rb.", "No moments survive from a start with parallel spins.", "The band gap is indirect, from A to Γ. The least direct gap lies at Γ."], "on_the_method": {"known_error": "On compounds with a large volume per atom in our tests, it missed measured formation enthalpies by 0.06 eV per atom and volumes by 1.7% on average. Its competing phases and elements may have used any of our builds. Put on one zero, their energies agreed within 0.13 meV per atom in nine of ten, but about one magnetic run in fifty ended in another state."}}, "run_times": {"relaxation_and_ground_state": ["The learned potential PET-MAD, first guess at the structure, which DFT may not use (5 atoms): 15 s on 4 vCPUs (AMD EPYC).", "Our DFT code, r²SCAN+rVV10 single point, 2 runs (5 atoms, 36 k-points): 6 s and 12 s (spin-polarised) on 4 vCPUs (Intel Xeon).", "Our DFT code, r²SCAN+rVV10 relaxation, 2 runs (5 atoms): 13 s (36 k-points, 5 steps) and 16 s (160 k-points, 2 steps) on 4 vCPUs (Intel Xeon).", "Our DFT code, r²SCAN+rVV10 single point with band energies, 2 runs (5 atoms, 36 k-points): 5 s (bands at 6 k-points) and 17 s (bands at 55 k-points) on 4 vCPUs (Intel Xeon).", "Our DFT code, r²SCAN+rVV10+SOC single point with band energies (5 atoms, 36 k-points, bands at 12 k-points): 14 s on 4 vCPUs (Intel Xeon).", "Our DFT code, r²SCAN+rVV10+SOC single point with band energies (5 atoms, 36 k-points, with a search for the band edges over many further k-points): 5 s on 16 vCPUs (AMD EPYC).", "Together these used 7.9 vCPU-minutes."]}}